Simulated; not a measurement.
{"material": "amorphous Sn₆₅In₂₁Zn₁₄ oxide", "family": "amorphous oxide semiconductors", "design": {"base": "Sn", "second": "Zn", "second_percent": 14, "third": "In", "third_percent": 21, "fourth": null, "fourth_percent": 0}, "nominal_atomic_percent": {"In": 7.62, "O": 63.7, "Sn": 23.59, "Zn": 5.08}, "method": "One cell of this glass, which learned potentials quenched from the melt and DFT then relaxed. One cell's values scatter about the glass's. Springs kept the hot anions from pairing. So fast a quench leaves more disorder than a real glass has, and the composition may really crystallise or unmix. VASP then calculated the cells in r²SCAN+rVV10 at one k-point, without spin. A cell counts as relaxed if no force is over 0.15 eV/Å. A learned potential proposes how the ions follow a strain or a field, and directions in which it slides are pinned. That can leave one cell's modulus a fifth too high. The moduli are Voigt's averages, an upper bound. Neighbours are counted within 1.32 times the cation's usual distance to its three nearest anions, and their means are over the cations. The mean bond length averages each kind of bond's median. The formation energy is from the elements' crystals and molecules, whose runs had their own cutoff and k-meshes, with no correction. The electrons' responses are plain r²SCAN's. ε∞ is from our DFT code, by perturbation theory on a 3×3×3 mesh, with the cells as VASP had relaxed them. The ions' part of κ is VASP's, with Born charges from a finite field at one k-point. The spectrum is VASP's, of independent electrons on a 3×3×3 mesh, with the empty bands raised by HSE06's shift. Tauc's line is fitted where α is 30,000 to 200,000 per cm, and no gap is given where it ends well below the cells' lowest transitions. The index is at 633 nm, from our DFT code's ε∞, with that spectrum's dispersion.", "check_against_measurements": {"summary": "Against measurements on dense films and bulk glasses of oxides and oxynitrides, this method's mean error, and its root-mean-square error in a change, were: density 1% low and 5% (45 cases); Young's modulus 18% low and 21% (29 cases); index 1% high and 3% (34 cases); dielectric constant κ 3% low and 37% (76 cases); Tauc gap 13% low and 23% (31 cases, and 1 with no value). Over amorphous materials of all sorts, they were 1% high and 2% for 50 bond lengths, and 1% high and 13% for 53 coordination numbers. No formation energy or thermal conductivity was compared. Those cases had ε∞ from VASP's finite field at one k-point, so the index and κ with our DFT code's ε∞ haven't been compared with measurements.", "properties": {"density": {"bar": "met", "least_change_taken_as_resolved": "12%"}, "Young's modulus": {"bar": "missed, with an error in a change of 21% (23% among films), against a bar of 11% and 64% for predicting no change", "least_change_taken_as_resolved": "26%"}, "refractive index": {"bar": "missed, with an error in a change of 4.1% among films, against a bar of 3.5% and 19% for predicting no change", "least_change_taken_as_resolved": "7%"}, "dielectric constant κ": {"bar": "missed, with an error in a change of 37% (45% among films), against a bar of 15% and 90% for predicting no change", "least_change_taken_as_resolved": "57%"}, "mean bond length": {"bar": "missed, with an error in a change of 2.7% among films, against a bar of 2% and 22% for predicting no change", "least_change_taken_as_resolved": "4%"}, "mean coordination number": {"bar": "missed, with an error in a change of 13% (15% among films), against a bar of 10% and 69% for predicting no change", "least_change_taken_as_resolved": "17%"}}}, "atoms_in_the_cell": {"In": 8, "O": 65, "Sn": 24, "Zn": 5}, "density_g_per_cm3": 6.596, "youngs_modulus_gpa": 141.761, "mean_coordination": 5.622, "mean_bond_length_angstrom": 2.077, "formation_energy_ev_per_atom": -1.751, "static_dielectric_constant": 15.677, "refractive_index": 2.158, "bulk_modulus_gpa": 127.269, "shear_modulus_gpa": 53.928, "electronic_dielectric_constant": 4.39, "hse06_gap_between_levels_at_gamma_ev": 2.185, "failures": [], "structure_from_the_learned_potential": {"cubic_cell_side_angstrom": 10.904, "positions_angstrom": {"In": [[9.66, 1.34, 0.69], [5.66, 3.965, 3.073], [4.07, 8.115, 9.116], [9.727, 7.589, 5.307], [3.098, 2.957, 0.55], [9.11, 8.241, 10.058], [5.348, 8.21, 3.742], [6.298, 5.299, 8.451]], "O": [[4.774, 2.136, 10.24], [0.351, 5.425, 3.448], [1.465, 3.152, 1.814], [3.34, 6.062, 10.039], [9.597, 3.423, 0.228], [9.716, 3.503, 5.234], [5.682, 5.129, 4.915], [10.757, 7.856, 0.581], [0.562, 5.111, 0.241], [1.455, 8.695, 3.141], [7.956, 5.807, 7.104], [5.951, 6.557, 2.451], [8.861, 6.142, 9.743], [9.846, 3.666, 8.412], [10.56, 5.809, 6.208], [10.094, 7.863, 7.769], [7.125, 8.987, 3.079], [5.729, 10.726, 0.507], [9.9, 2.433, 2.645], [2.481, 5.325, 4.904], [7.878, 1.332, 10.378], [3.298, 10.651, 9.906], [8.265, 6.34, 4.384], [5.857, 7.287, 8.451], [4.989, 9.716, 8.037], [7.967, 9.382, 8.589], [1.592, 9.97, 0.806], [7.281, 3.283, 6.804], [1.152, 2.426, 4.688], [4.272, 9.731, 2.807], [8.892, 5.474, 1.765], [4.476, 4.815, 7.452], [3.073, 7.014, 7.371], [9.42, 1.137, 7.654], [7.78, 7.982, 0.7], [6.171, 5.723, 10.617], [7.188, 3.192, 4.213], [8.318, 9.076, 6.038], [10.57, 10.744, 5.664], [5.704, 7.777, 5.789], [6.387, 1.188, 7.72], [1.838, 3.71, 6.869], [0.927, 6.01, 8.614], [7.179, 3.732, 9.436], [3.231, 1.067, 1.834], [2.755, 0.302, 4.844], [3.601, 7.468, 4.418], [6.955, 3.524, 1.34], [0.227, 0.15, 3.195], [5.648, 1.76, 2.58], [9.685, 8.213, 3.261], [1.087, 9.967, 7.726], [4.474, 2.373, 4.982], [2.237, 3.448, 9.641], [0.543, 1.369, 10.441], [5.8, 10.904, 4.985], [8.221, 0.936, 4.948], [4.416, 8.272, 0.293], [9.168, 10.368, 1.373], [10.184, 9.977, 9.592], [4.244, 4.383, 1.606], [3.199, 1.409, 7.739], [1.924, 8.309, 9.526], [0.923, 8.033, 5.537], [2.662, 6.679, 1.666]], "Sn": [[6.499, 1.814, 5.64], [2.71, 2.009, 5.987], [2.679, 4.885, 8.387], [7.962, 4.754, 0.117], [4.375, 0.647, 3.658], [6.269, 1.794, 0.635], [8.083, 7.166, 2.51], [10.845, 9.352, 2.001], [9.716, 10.116, 7.52], [3.702, 10.099, 0.931], [1.228, 7.904, 7.543], [0.67, 4.37, 5.26], [4.254, 6.169, 5.835], [10.641, 4.239, 1.858], [1.473, 6.797, 10.877], [1.216, 10.472, 9.745], [9.793, 5.623, 8.062], [4.634, 6.262, 0.872], [8.132, 2.299, 8.469], [10.058, 1.531, 4.529], [7.853, 4.66, 5.392], [4.707, 0.697, 8.731], [1.915, 6.83, 3.58], [6.637, 8.704, 7.289]], "Zn": [[0.293, 3.254, 9.767], [7.699, 10.121, 4.465], [1.434, 1.442, 2.577], [1.242, 9.921, 4.777], [7.244, 9.757, 1.16]]}}, "structure_relaxed_by_dft": {"cubic_cell_side_angstrom": 10.893, "positions_angstrom": {"In": [[9.649, 1.343, 0.704], [5.658, 3.969, 3.064], [4.073, 8.108, 9.11], [9.716, 7.582, 5.299], [3.076, 2.955, 0.55], [9.092, 8.248, 10.054], [5.352, 8.202, 3.752], [6.288, 5.302, 8.45]], "O": [[4.764, 2.145, 10.225], [0.344, 5.431, 3.45], [1.474, 3.168, 1.844], [3.334, 6.05, 10.034], [9.594, 3.423, 0.219], [9.706, 3.5, 5.234], [5.677, 5.109, 4.922], [10.737, 7.85, 0.587], [0.575, 5.11, 0.236], [1.464, 8.704, 3.13], [7.947, 5.804, 7.098], [5.942, 6.531, 2.465], [8.856, 6.144, 9.732], [9.837, 3.654, 8.391], [10.547, 5.803, 6.197], [10.092, 7.874, 7.737], [7.118, 8.981, 3.06], [5.705, 10.713, 0.489], [9.874, 2.445, 2.645], [2.482, 5.316, 4.906], [7.871, 1.33, 10.373], [3.302, 10.639, 9.9], [8.254, 6.335, 4.376], [5.864, 7.289, 8.453], [4.98, 9.708, 8.015], [7.958, 9.387, 8.582], [1.585, 9.95, 0.796], [7.276, 3.278, 6.798], [1.153, 2.42, 4.679], [4.281, 9.719, 2.808], [8.893, 5.474, 1.765], [4.47, 4.804, 7.453], [3.082, 7.015, 7.359], [9.409, 1.134, 7.638], [7.752, 7.958, 0.69], [6.154, 5.708, 10.616], [7.182, 3.185, 4.199], [8.305, 9.065, 6.026], [10.559, 10.732, 5.659], [5.711, 7.754, 5.788], [6.382, 1.184, 7.714], [1.832, 3.703, 6.866], [0.923, 6.006, 8.591], [7.177, 3.733, 9.425], [3.225, 1.064, 1.837], [2.75, 0.299, 4.842], [3.602, 7.461, 4.415], [6.952, 3.519, 1.341], [0.2, 0.163, 3.177], [5.652, 1.748, 2.579], [9.679, 8.205, 3.256], [1.12, 9.96, 7.701], [4.467, 2.367, 4.991], [2.241, 3.428, 9.62], [0.554, 1.37, 10.437], [5.792, 10.882, 4.985], [8.206, 0.933, 4.932], [4.399, 8.256, 0.303], [9.149, 10.343, 1.341], [10.19, 9.966, 9.566], [4.233, 4.371, 1.605], [3.189, 1.38, 7.728], [1.92, 8.303, 9.518], [0.942, 8.004, 5.52], [2.653, 6.669, 1.682]], "Sn": [[6.492, 1.811, 5.633], [2.701, 2.005, 5.986], [2.672, 4.881, 8.384], [7.955, 4.755, 0.119], [4.37, 0.643, 3.656], [6.256, 1.793, 0.63], [8.073, 7.16, 2.506], [10.83, 9.351, 2.001], [9.709, 10.103, 7.502], [3.683, 10.079, 0.941], [1.239, 7.9, 7.531], [0.67, 4.365, 5.252], [4.251, 6.159, 5.832], [10.636, 4.241, 1.853], [1.473, 6.803, 10.879], [1.228, 10.473, 9.722], [9.782, 5.613, 8.051], [4.622, 6.251, 0.882], [8.126, 2.295, 8.461], [10.042, 1.532, 4.521], [7.835, 4.657, 5.385], [4.706, 0.694, 8.727], [1.902, 6.84, 3.6], [6.63, 8.705, 7.28]], "Zn": [[0.294, 3.248, 9.746], [7.687, 10.102, 4.458], [1.442, 1.446, 2.598], [1.247, 9.907, 4.775], [7.215, 9.743, 1.145]]}}, "run_times": ["r²SCAN response to a field in our DFT code, 4 runs (102 atoms): 29 to 33 s each on one H100."]}